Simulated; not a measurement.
{"formula": "MnF4", "space_group": "P2_1/c", "property": "lattice thermal conductivity", "of": {"temperature_K": 600}, "method": {"name": "the phonons' Boltzmann equation with three-phonon, four-phonon and isotope scattering but none by spins, and wave-like tunnelling between branches, on forces from r²SCAN+U+rVV10", "program": "The DFT code, phono3py 4.13 and FourPhonon 1.3, with our own scripts for the force constants", "known_error": "Our test against measurement left out runs that failed such a check."}, "notes": ["The forces are those of the antiferromagnetic state that was calculated, at 0 K. Heat that the spins carry is left out, and so is their scattering of phonons. That scattering would lower the lattice's part, above all where the spins are disordered. In our test at 300 K, MnF₂, MnO and MnTe, and NiO and Fe₂O₃ with a U, came out at 0.7 to 1.4 times their measured conductivities, but Cr₂O₃ at 3.4 times.", "An element's sites are numbered in the order in which the structure lists them.", "Wavevectors q are in the reciprocal axes of the conventional cell.", "The remaining notes are on the crystal's structure and ground state.", "In our tests on five chlorides and bromides, the gap in r²SCAN with a U was up to 1.5 eV too narrow. We have tested no fluoride, whose gap may be several eV too narrow.", "r²SCAN+U+rVV10 can choose the wrong magnetic order, or give one to a crystal that really has none."], "caution": "Some of these results are doubtful; see the notes after them.", "values": {"conductivity_W_per_m_K": null}, "structure": {"cell": {"a": 5.308, "b": 4.704, "c": 9.39, "beta": 93.54}, "sites": [["Mn", "4e", 0.1422, 0.0254, 0.3706], ["F", "4e", 0.0613, 0.207, 0.2003], ["F", "4e", 0.163, 0.6566, 0.0463], ["F", "4e", 0.2988, 0.1838, 0.9391], ["F", "4e", 0.402, 0.6344, 0.8087]], "relaxed_in": "r²SCAN+U+rVV10 (U = 1.7 eV on Mn)", "starting_structure": "a guess, made by putting other elements into another crystal's structure, and relaxing or resizing it with learned potentials"}, "ground_state": {"method": "r²SCAN+U+rVV10", "program": "dft", "energy_above_hull_meV_per_atom": 17, "magnetic_order": "antiferromagnetic"}, "notes_on_the_results": {"notes": ["The conductivity isn't settled, since much of the heat would pass by tunnelling between modes, which this method overestimates in a crystal of weakly bound layers, chains or molecules.", "The solution itself came to 1.22 W/(m K), as a mean over directions. That and the figures below may be far off, and count as no values. The force constants were fitted to the forces in 36 randomly displaced supercells, with Born charges found by perturbation theory with PBEsol+U, on the crystal as relaxed in that, with a U of 3.9 eV on Mn.", "By direction, the solution came to 0.62 W/(m K) along a, 1.19 along b and 1.86 along c. The lowest isn't settled, since much of it is tunnelling between modes, which this method overestimates across weakly bound layers or chains.", "The heat capacity is 3.28 MJ/(m³ K). In displacements as large as classical thermal motion's, the cubic forces are 23% of the harmonic ones. The strongest bonds set that figure, which says little of a loosely held atom. Over all the modes, most of which carry little heat, the phonons' widths are on average 5.7% of their frequencies, and would be 3.2% without four-phonon scattering. Four-phonon collisions make 29% of the scattering of those that carry the heat.", "Half of the heat is carried by phonons below 50 cm⁻¹, and nine tenths below 319, in a spectrum that reaches 796 and whose widest gap runs from 663 to 731. Half is carried by free paths of over 5.5 nm, in modes that hold 0.89% of the heat capacity. Half is carried by phonons that are faster than 2.1 km/s, and half by those that live longer than 2.5 ps. These medians follow whichever modes still carry the heat, so more scattering can raise them.", "By frequency, in steps of 100 cm⁻¹ from zero, the shares of the heat are 75, 6, 7, 3, 2 and 3%, with 3% above 600. By branch, counted from the lowest at each wavevector, the first 6 carry 16, 26, 23, 5, 4 and 1%, and the other 54 together 25%.", "These are the 8 modes with the largest shares of the heat on this mesh of 315 wavevectors, each with its number of equivalent wavevectors, its frequency, speed and lifetime, and their joint share: branch 3 at q = (0, 0, 1/5), ×2, 35 cm⁻¹, 4.8 km/s, 11 ps, 5.1%; branch 2 at q = (0, 0, 1/5), ×2, 21 cm⁻¹, 2.9 km/s, 20 ps, 3.4%; branch 2 at q = (0, 1/9, 0), ×2, 24 cm⁻¹, 3.0 km/s, 16 ps, 3.3%; branch 3 at q = (0, 1/9, 1/5), ×4, 47 cm⁻¹, 4.1 km/s, 3.9 ps, 2.6%; branch 3 at q = (1/7, 0, −1/5), ×2, 46 cm⁻¹, 4.3 km/s, 4.4 ps, 1.9%; branch 2 at q = (0, 1/9, 1/5), ×4, 26 cm⁻¹, 2.5 km/s, 7.5 ps, 1.9%; branch 3 at q = (1/7, 1/9, −1/5), ×4, 54 cm⁻¹, 3.8 km/s, 3.1 ps, 1.8%; branch 3 at q = (0, 1/9, 0), ×2, 27 cm⁻¹, 3.3 km/s, 6.0 ps, 1.6%. The modes nearest Γ also stand for the longer waves that the mesh misses, so their shares, and those of the lowest frequencies, depend on the mesh. The four-phonon rates are sampled at random, so the lifetime and share of a mode that is scattered mostly that way can be far off.", "It would be 36% higher without four-phonon scattering, the same with one isotope of each element, and 1% lower by relaxation times, which treat every collision as resisting the flow. Tunnelling between modes gives 31% of it, or 0.38 W/(m K), which is left out of the shares of the heat above. Our own correction for the longest sound waves, which phono3py's mesh samples poorly, gives 9% of the conductivity. In grains of 100 nm, whose walls scatter every phonon, it is 1.13 W/(m K), or 93% as much. That includes 0.38 W/(m K) of tunnelling, which was calculated again with the walls' scattering added to the modes' widths. Of the heat in those grains, tunnelling aside, half is carried below 54 cm⁻¹ and nine tenths below 327, and the lowest three branches carry 62%. Tunnelling isn't calculated again for the mean values without four-phonon scattering and with one isotope of each element, but is held at 0.38 W/(m K).", "By the fitted force constants, the lowest optical mode at Γ is 61 cm⁻¹, moving the atoms mostly along b, with 73% of its kinetic energy on F (36% on F4 and 24% on F3) and 27% on Mn; and the lowest mode of the waves that double the cell, at q = (0, 0, 1/2), is 42 cm⁻¹, moving the atoms mostly along a, with 61% of its kinetic energy on F (18% on F4 and 16% on F1) and 39% on Mn. A mode can be low because its atoms are heavy, so these shares needn't show which atom is held most loosely.", "At 600 K its phonons are strongly damped. Heat then also shifts their frequencies, which is left out, and can change the value by a third or more.", "A separate calculation of its harmonic spectrum, by frozen waves, found no imaginary mode at its own wavevectors.", "The remaining notes are on the crystal's structure and ground state.", "The crystal's relaxation moved far from the starting structure.", "The crystal lies 17 meV per atom above another structure of this formula, one from the Materials Project in space group I4_1/a."]}, "run_times": {"this_property": ["Drawing of randomly displaced supercells: 3 s on 4 vCPUs (Intel Xeon).", "r²SCAN+U+rVV10 single point, 40 runs (spin-polarised): from 23 s (200 atoms, 1 k-point) to 3.1 min (200 atoms, 4 k-points) on 16 vCPUs, summing to 36 min.", "PBEsol+U single point (40 atoms, 24 k-points, spin-polarised): 6 s on 16 vCPUs (AMD EPYC).", "PBEsol+U relaxation, 3 runs (40 atoms, spin-polarised): from 8 s (18 k-points, 2 steps) to 26 s (24 k-points, 13 steps) on 16 vCPUs (AMD EPYC), summing to 54 s.", "PBEsol+U single point with band energies, 2 runs (40 atoms, 72 k-points, spin-polarised): 30 s (bands at 50 k-points) and 36 s (bands at 61 k-points) on 16 vCPUs (AMD EPYC).", "PBEsol+U DFPT permittivity and Born charges with their ground state (40 atoms, 30 k-points, further k-points of its own for the field's response, spin-polarised): 45 s on 16 vCPUs (AMD EPYC).", "phono3py and FourPhonon, phonon Boltzmann transport with three-phonon scattering and randomly sampled four-phonon processes, after a fit of force constants to given forces (20 atoms, 315 three-phonon q-points): 5.9 min on 16 vCPUs (Intel Xeon).", "Together these used 12 vCPU-hours."]}}